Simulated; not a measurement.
{"formula": "Nb5W4Fe", "space_group": "P4/mmm", "property": "magnetocrystalline anisotropy and orbital moments", "method": {"name": "r²SCAN with spin–orbit coupling, in the projected form, by second variation, summed by tetrahedra", "program": "dft", "known_error": "On 20 ferromagnetic metals in our tests, given their measured structures and orders, it had the measured easy direction for 16 and the anisotropy constant within a factor of two for 10, but another order can reverse its sign. r²SCAN has no unique form for spins that can tilt. On 60 random magnets with small cells, in the DFT code but with smearing, older PAW data and coarser k-meshes, the spin–orbit part in its multicollinear form, which we trust less, differed from the projected form's by a median of 21%, and had the other sign for 6. In the projected form, second variation came within 10% of self-consistent runs for 56 of the 58 of those that had both."}, "notes": ["With so heavy an element, second variation can be a third off a self-consistent result.", "The anisotropy is for 0 K, and includes the dipolar energy. We haven't tested the orbital moments against measurements.", "An element's sites are numbered as they come in the structure.", "The remaining notes are on the crystal's structure and ground state.", "r²SCAN puts the magnetic metals Cr, Fe and Co too low in energy beside many of their compounds, so one that has been made can seem unstable, most of all where that element is among its competing phases.", "r²SCAN can give a metal moments that are too large, or that the real one lacks, and can choose the wrong order."], "structure": {"cell": {"a": 3.213, "c": 15.934}, "sites": [["Nb", "1a", 0, 0, 0], ["Nb", "2g", 0, 0, 0.2038], ["Nb", "2g", 0, 0, 0.4052], ["W", "2h", 0.5, 0.5, 0.1014], ["W", "2h", 0.5, 0.5, 0.3052], ["Fe", "1d", 0.5, 0.5, 0.5]], "relaxed_in": "r²SCAN", "starting_structure": "a guess, made by putting other elements into a known structure and scaling its cell"}, "values": {"anisotropy_constant_MJ_per_m3": 0.65, "anisotropy_energy_meV_per_magnetic_atom": 0.67, "easy_axis": "c", "direction_is_clear_of_the_k_point_error": true, "orbital_moments_μB": {"spins along c": {"Nb2": -0.005, "Nb3": -0.017, "Fe": 0.075}, "spins along a": {"Nb2": -0.005, "Nb3": -0.027, "Fe": 0.075}}}, "ground_state": {"method": "r²SCAN", "program": "dft", "energy_above_hull_meV_per_atom": 47, "magnetic_order": "antiferromagnetic"}, "notes_on_the_results": {"notes": ["In the calculated order, spins are parallel out to 14.37 Å, and opposed in all of the Fe–Fe pairs at 15.93 Å and in none at 16.07 Å. The real crystal's pattern can be another.", "Spin–orbit coupling is added to the collinear state by second variation. In r²SCAN the spin moments within atomic spheres are Nb3 ±0.34, Fe ±2.11 μB. The magnetic atoms are taken to be those of Fe.", "The easy axis is c. Spins at right angles to it, along a, cost 0.67 meV per magnetic atom more, so K = 0.65 MJ/m³, to within about 0.09 from the k-points and how they are summed.", "In meV per magnetic atom, the energy along a less that along c is made of +0.67 from spin–orbit coupling in second variation with smearing, +0.02 from removing the smearing and −0.02 from the dipolar fields between the atoms (without a sample's shape). Half the change in each element's spin–orbit energy is Nb +0.24, W +0.23, Fe +0.12. That splits what two elements cause together equally between them, and would add up to the first part if second order were exact.", "Orbital moments are means over a site's atoms, projected on orthogonalised (Löwdin) atomic orbitals, in second variation, and positive where parallel to the atom's spin.", "The dipolar part is summed over the spin density of the run without spin–orbit coupling. It leaves out each atom's field on itself, taking an atom to be all the points that lie nearest to it.", "In its projected form, r²SCAN sees the spin density only along the direction that is being tested, so a tilt of the spins away from that direction has no exchange field.", "The finest k-mesh has 4,374 points. The directions' energies are summed on it by tetrahedra, which have no smearing but converge more slowly with the k-mesh. The density, the spin and orbital moments and the elements' shares have a Gaussian smearing of 0.1 eV. The PAW data and the cutoff, of 561 eV, are the defaults of the DFT code."]}, "run_times": {"this_property": ["r²SCAN single point (20 atoms, 162 k-points, spin-polarised): 66 s on 8 vCPUs (Intel Xeon).", "NumPy and SciPy, dipolar sum over the spin density: 10 s on 8 vCPUs (Intel Xeon).", "r²SCAN single point with force-theorem magnetic anisotropy, continued from the converged state, 3 runs (20 atoms, 162 k-points, spin-polarised): from 2.1 min to 14 min (4,374-point k-mesh for the non-self-consistent bands) on 8 vCPUs (Intel Xeon), summing to 23 min.", "Together these used 3.2 vCPU-hours."]}}